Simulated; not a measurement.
{"material": "amorphous Y₀.₉Si₀.₁O₁.₅₅ on GaN", "family": "amorphous insulators on GaN and silicon carbide", "design": {"channel": "GaN", "host": "Y", "guest": "Si", "share": 0.1, "nitrogen": 0}, "what": "one periodic stack of amorphous Y₀.₉Si₀.₁O₁.₅₅ and GaN(0001), with two interfaces", "formula": "Ga120Y36H18N120O71Si4", "method": "Quenched from the melt with the learned potential PET-MAD, and partly relaxed in r²SCAN with the channel's inner planes held. The barriers use this stack's line-up, HSE06 edges for the channel, and dielectric-dependent PBE0 edges for the vibrating glass. The channel is two mirrored halves, whose backs are capped with hydrogen and face each other across a gap.", "check_against_measurements": {"summary": "Barriers for holes were compared with 18 photoemission values from three groups, mostly of simple oxides on GaN. A change of insulator within one group's values was 0.63 eV off, against 1.03 eV for predicting no change, but among the metal oxides alone it was hardly better than predicting no change. Barriers for electrons failed the same check (1.6 eV off, no better than no change), and oxynitrides, the interface's own dipole and the other properties are unchecked.", "properties": {"barrier for holes": {"bar": "missed, with an error in a change of 0.63 eV, where 0.5 was allowed and predicting no change gives 1.03", "least_change_taken_as_resolved": "0.65 eV"}}, "failed": {"barrier for electrons": "an error in a change of 1.63 eV, against a bar of 0.50 and 1.60 for predicting no change"}}, "known_limit": "Against 12 measured cases on GaN and SiC, ten of this method's conduction edges were within about 0.8 eV, as often high as low. MgO's was about 3 eV too low, and that of an oxide of Al and Ti 1.5 eV too high. So a change in the barrier for electrons between insulators was no better than predicting none.", "caveats": ["By our own rule, a cell is partly crystallised if its cations' strongest Bragg peak is over half a perfect crystal's. Glassy ones have 0.15 to 0.4 of it, and some lie between.", "The hybrid's gaps of these glasses can miss those of real films by about 2 eV either way. Silica's is 9.9 eV against a measured 8.9 (Afanas'ev and Stesmans, 2000), and MgO's barriers on GaN are 2.3 eV for holes and 0.1 for electrons, against a measured 1.2 and 2.8 (Supardan and colleagues, 2019)."], "quench_ps": 13.8, "partly_crystallised": false, "strongest_bragg_peak_of_the_cations": 0.239, "barriers_ev": {"electrons": 2.049, "holes": 0.821}, "r2scan_gap_at_one_k_point_ev": 2.274, "largest_force_left_ev_angstrom": 0.066, "structure_from_learned_potential": {"lattice_angstrom": [[9.567, 5.524, 0.0], [-9.567, 5.524, 0.0], [0.0, 0.0, 45.99]], "sites_fractional": [["Ga", 0.9981, 0.4972, 0.6083], ["Ga", 0.1707, 0.8351, 0.6106], ["Ga", 0.0034, 0.0003, 0.6106], ["Ga", 0.1666, 0.3356, 0.6102], ["Ga", 0.3352, 0.6668, 0.61], ["Ga", 0.335, 0.1646, 0.6014], ["Ga", 0.5004, 0.4931, 0.6128], ["Ga", 0.663, 0.8286, 0.6112], ["Ga", 0.5035, 0.9995, 0.6088], ["Ga", 0.6711, 0.3343, 0.6096], ["Ga", 0.8385, 0.6712, 0.6113], ["Ga", 0.8331, 0.1643, 0.6128], ["N", 0.1678, 0.6675, 0.5962], ["N", 0.3356, 0.9987, 0.5947], ["N", 0.1685, 0.1682, 0.5962], ["N", 0.3376, 0.499, 0.5971], ["N", 0.5011, 0.8316, 0.5956], ["N", 0.502, 0.3324, 0.5958], ["N", 0.6655, 0.6615, 0.598], ["N", 0.8335, 0.9967, 0.5975], ["N", 0.6704, 0.1674, 0.596], ["N", 0.8334, 0.5035, 0.5956], ["N", 0.0047, 0.8359, 0.5963], ["N", 0.998, 0.3278, 0.5959], ["Ga", 0.167, 0.6668, 0.5537], ["Ga", 0.3334, 0.9976, 0.5522], ["Ga", 0.1646, 0.1668, 0.5528], ["Ga", 0.3345, 0.5001, 0.5542], ["Ga", 0.5005, 0.8326, 0.5535], ["Ga", 0.5026, 0.3359, 0.5527], ["Ga", 0.6667, 0.666, 0.5547], ["Ga", 0.8328, 0.9998, 0.5546], ["Ga", 0.6681, 0.167, 0.5538], ["Ga", 0.8336, 0.5012, 0.5535], ["Ga", 0.0003, 0.8333, 0.5539], ["Ga", 0.9988, 0.3318, 0.5537], ["N", 0.0, 0.5, 0.5397], ["N", 0.1667, 0.8333, 0.5397], ["N", 0.0, 0.0, 0.5397], ["N", 0.1667, 0.3333, 0.5397], ["N", 0.3333, 0.6667, 0.5397], ["N", 0.3333, 0.1667, 0.5397], ["N", 0.5, 0.5, 0.5397], ["N", 0.6667, 0.8333, 0.5397], ["N", 0.5, 0.0, 0.5397], ["N", 0.6667, 0.3333, 0.5397], ["N", 0.8333, 0.6667, 0.5397], ["N", 0.8333, 0.1667, 0.5397], ["Ga", 0.0, 0.5, 0.4971], ["Ga", 0.1667, 0.8333, 0.4971], ["Ga", 0.0, 0.0, 0.4971], ["Ga", 0.1667, 0.3333, 0.4971], ["Ga", 0.3333, 0.6667, 0.4971], ["Ga", 0.3333, 0.1667, 0.4971], ["Ga", 0.5, 0.5, 0.4971], ["Ga", 0.6667, 0.8333, 0.4971], ["Ga", 0.5, 0.0, 0.4971], ["Ga", 0.6667, 0.3333, 0.4971], ["Ga", 0.8333, 0.6667, 0.4971], ["Ga", 0.8333, 0.1667, 0.4971], ["N", 0.1667, 0.6667, 0.4832], ["N", 0.3333, 1.0, 0.4832], ["N", 0.1667, 0.1667, 0.4832], ["N", 0.3333, 0.5, 0.4832], ["N", 0.5, 0.8333, 0.4832], ["N", 0.5, 0.3333, 0.4832], ["N", 0.6667, 0.6667, 0.4832], ["N", 0.8333, 1.0, 0.4832], ["N", 0.6667, 0.1667, 0.4832], ["N", 0.8333, 0.5, 0.4832], ["N", 0.0, 0.8333, 0.4832], ["N", 1.0, 0.3333, 0.4832], ["Ga", 0.1667, 0.6667, 0.4407], ["Ga", 0.3333, 1.0, 0.4407], ["Ga", 0.1667, 0.1667, 0.4407], ["Ga", 0.3333, 0.5, 0.4407], ["Ga", 0.5, 0.8333, 0.4407], ["Ga", 0.5, 0.3333, 0.4407], ["Ga", 0.6667, 0.6667, 0.4407], ["Ga", 0.8333, 1.0, 0.4407], ["Ga", 0.6667, 0.1667, 0.4407], ["Ga", 0.8333, 0.5, 0.4407], ["Ga", 0.0, 0.8333, 0.4407], ["Ga", 1.0, 0.3333, 0.4407], ["N", 0.0, 0.5, 0.4267], ["N", 0.1667, 0.8333, 0.4267], ["N", 0.0, 0.0, 0.4267], ["N", 0.1667, 0.3333, 0.4267], ["N", 0.3333, 0.6667, 0.4267], ["N", 0.3333, 0.1667, 0.4267], ["N", 0.5, 0.5, 0.4267], ["N", 0.6667, 0.8333, 0.4267], ["N", 0.5, 0.0, 0.4267], ["N", 0.6667, 0.3333, 0.4267], ["N", 0.8333, 0.6667, 0.4267], ["N", 0.8333, 0.1667, 0.4267], ["Ga", 0.0, 0.5, 0.3842], ["Ga", 0.1667, 0.8333, 0.3842], ["Ga", 0.0, 0.0, 0.3842], ["Ga", 0.1667, 0.3333, 0.3842], ["Ga", 0.3333, 0.6667, 0.3842], ["Ga", 0.3333, 0.1667, 0.3842], ["Ga", 0.5, 0.5, 0.3842], ["Ga", 0.6667, 0.8333, 0.3842], ["Ga", 0.5, 0.0, 0.3842], ["Ga", 0.6667, 0.3333, 0.3842], ["Ga", 0.8333, 0.6667, 0.3842], ["Ga", 0.8333, 0.1667, 0.3842], ["N", 0.1667, 0.6667, 0.3703], ["N", 0.3333, 1.0, 0.3703], ["N", 0.1667, 0.1667, 0.3703], ["N", 0.3333, 0.5, 0.3703], ["N", 0.5, 0.8333, 0.3703], ["N", 0.5, 0.3333, 0.3703], ["N", 0.6667, 0.6667, 0.3703], ["N", 0.8333, 1.0, 0.3703], ["N", 0.6667, 0.1667, 0.3703], ["N", 0.8333, 0.5, 0.3703], ["N", 0.0, 0.8333, 0.3703], ["N", 1.0, 0.3333, 0.3703], ["H", 0.3333, 1.0, 0.3481], ["H", 0.1667, 0.1667, 0.3481], ["H", 0.3333, 0.5, 0.3481], ["H", 0.5, 0.8333, 0.3481], ["H", 0.6667, 0.6667, 0.3481], ["H", 0.6667, 0.1667, 0.3481], ["H", 0.8333, 0.5, 0.3481], ["H", 0.0, 0.8333, 0.3481], ["H", 1.0, 0.3333, 0.3481], ["Ga", 0.9977, 0.4945, 0.9955], ["Ga", 0.1626, 0.8321, 0.9973], ["Ga", 0.9944, 0.0029, 0.9995], ["Ga", 0.1748, 0.3417, 0.0014], ["Ga", 0.3248, 0.6666, 0.0026], ["Ga", 0.3328, 0.1664, 0.9997], ["Ga", 0.4982, 0.4962, 0.0005], ["Ga", 0.6588, 0.8287, 0.9979], ["Ga", 0.4979, 0.9992, 0.007], ["Ga", 0.6584, 0.3315, 0.9992], ["Ga", 0.8322, 0.6662, 0.0069], ["Ga", 0.833, 0.1664, 0.9956], ["N", 0.1538, 0.6635, 0.0137], ["N", 0.3285, 0.996, 0.0139], ["N", 0.165, 0.1665, 0.0136], ["N", 0.3398, 0.5079, 0.0162], ["N", 0.498, 0.8328, 0.015], ["N", 0.496, 0.3305, 0.0152], ["N", 0.6653, 0.6667, 0.0141], ["N", 0.8251, 0.9982, 0.0126], ["N", 0.6674, 0.1675, 0.0128], ["N", 0.8316, 0.4969, 0.0124], ["N", 0.9986, 0.8364, 0.0135], ["N", 0.9972, 0.3312, 0.0125], ["Ga", 0.1637, 0.6658, 0.056], ["Ga", 0.3311, 0.9994, 0.0569], ["Ga", 0.1666, 0.167, 0.0561], ["Ga", 0.3342, 0.5007, 0.0574], ["Ga", 0.5002, 0.8319, 0.0574], ["Ga", 0.4994, 0.333, 0.0568], ["Ga", 0.6648, 0.6668, 0.057], ["Ga", 0.832, 0.0003, 0.0554], ["Ga", 0.6693, 0.1683, 0.0564], ["Ga", 0.8342, 0.4981, 0.0563], ["Ga", 0.0018, 0.8356, 0.0567], ["Ga", 0.9994, 0.3332, 0.0553], ["N", 0.0, 0.5, 0.0704], ["N", 0.1667, 0.8333, 0.0704], ["N", 0.0, 0.0, 0.0704], ["N", 0.1667, 0.3333, 0.0704], ["N", 0.3333, 0.6667, 0.0704], ["N", 0.3333, 0.1667, 0.0704], ["N", 0.5, 0.5, 0.0704], ["N", 0.6667, 0.8333, 0.0704], ["N", 0.5, 0.0, 0.0704], ["N", 0.6667, 0.3333, 0.0704], ["N", 0.8333, 0.6667, 0.0704], ["N", 0.8333, 0.1667, 0.0704], ["Ga", 0.0, 0.5, 0.1129], ["Ga", 0.1667, 0.8333, 0.1129], ["Ga", 0.0, 0.0, 0.1129], ["Ga", 0.1667, 0.3333, 0.1129], ["Ga", 0.3333, 0.6667, 0.1129], ["Ga", 0.3333, 0.1667, 0.1129], ["Ga", 0.5, 0.5, 0.1129], ["Ga", 0.6667, 0.8333, 0.1129], ["Ga", 0.5, 0.0, 0.1129], ["Ga", 0.6667, 0.3333, 0.1129], ["Ga", 0.8333, 0.6667, 0.1129], ["Ga", 0.8333, 0.1667, 0.1129], ["N", 0.1667, 0.6667, 0.1269], ["N", 0.3333, 1.0, 0.1269], ["N", 0.1667, 0.1667, 0.1269], ["N", 0.3333, 0.5, 0.1269], ["N", 0.5, 0.8333, 0.1269], ["N", 0.5, 0.3333, 0.1269], ["N", 0.6667, 0.6667, 0.1269], ["N", 0.8333, 1.0, 0.1269], ["N", 0.6667, 0.1667, 0.1269], ["N", 0.8333, 0.5, 0.1269], ["N", 0.0, 0.8333, 0.1269], ["N", 1.0, 0.3333, 0.1269], ["Ga", 0.1667, 0.6667, 0.1694], ["Ga", 0.3333, 1.0, 0.1694], ["Ga", 0.1667, 0.1667, 0.1694], ["Ga", 0.3333, 0.5, 0.1694], ["Ga", 0.5, 0.8333, 0.1694], ["Ga", 0.5, 0.3333, 0.1694], ["Ga", 0.6667, 0.6667, 0.1694], ["Ga", 0.8333, 1.0, 0.1694], ["Ga", 0.6667, 0.1667, 0.1694], ["Ga", 0.8333, 0.5, 0.1694], ["Ga", 0.0, 0.8333, 0.1694], ["Ga", 1.0, 0.3333, 0.1694], ["N", 0.0, 0.5, 0.1833], ["N", 0.1667, 0.8333, 0.1833], ["N", 0.0, 0.0, 0.1833], ["N", 0.1667, 0.3333, 0.1833], ["N", 0.3333, 0.6667, 0.1833], ["N", 0.3333, 0.1667, 0.1833], ["N", 0.5, 0.5, 0.1833], ["N", 0.6667, 0.8333, 0.1833], ["N", 0.5, 0.0, 0.1833], ["N", 0.6667, 0.3333, 0.1833], ["N", 0.8333, 0.6667, 0.1833], ["N", 0.8333, 0.1667, 0.1833], ["Ga", 0.0, 0.5, 0.2259], ["Ga", 0.1667, 0.8333, 0.2259], ["Ga", 0.0, 0.0, 0.2259], ["Ga", 0.1667, 0.3333, 0.2259], ["Ga", 0.3333, 0.6667, 0.2259], ["Ga", 0.3333, 0.1667, 0.2259], ["Ga", 0.5, 0.5, 0.2259], ["Ga", 0.6667, 0.8333, 0.2259], ["Ga", 0.5, 0.0, 0.2259], ["Ga", 0.6667, 0.3333, 0.2259], ["Ga", 0.8333, 0.6667, 0.2259], ["Ga", 0.8333, 0.1667, 0.2259], ["N", 0.1667, 0.6667, 0.2398], ["N", 0.3333, 1.0, 0.2398], ["N", 0.1667, 0.1667, 0.2398], ["N", 0.3333, 0.5, 0.2398], ["N", 0.5, 0.8333, 0.2398], ["N", 0.5, 0.3333, 0.2398], ["N", 0.6667, 0.6667, 0.2398], ["N", 0.8333, 1.0, 0.2398], ["N", 0.6667, 0.1667, 0.2398], ["N", 0.8333, 0.5, 0.2398], ["N", 0.0, 0.8333, 0.2398], ["N", 1.0, 0.3333, 0.2398], ["H", 0.3333, 1.0, 0.262], ["H", 0.1667, 0.1667, 0.262], ["H", 0.3333, 0.5, 0.262], ["H", 0.5, 0.8333, 0.262], ["H", 0.6667, 0.6667, 0.262], ["H", 0.6667, 0.1667, 0.262], ["H", 0.8333, 0.5, 0.262], ["H", 0.0, 0.8333, 0.262], ["H", 1.0, 0.3333, 0.262], ["O", 0.5162, 0.6456, 0.7479], ["Y", 0.4182, 0.6021, 0.9406], ["O", 0.2184, 0.5193, 0.9081], ["O", 0.5515, 0.0154, 0.7706], ["Y", 0.8358, 0.1278, 0.865], ["Y", 0.3854, 0.2725, 0.7938], ["O", 0.6484, 0.5167, 0.6995], ["O", 0.6447, 0.7204, 0.8422], ["Y", 0.0377, 0.8366, 0.6787], ["Y", 0.4505, 0.9589, 0.8143], ["O", 0.9532, 0.1262, 0.9024], ["O", 0.8067, 0.3314, 0.7031], ["Y", 0.1771, 0.2228, 0.6844], ["O", 0.9651, 0.8375, 0.7729], ["Y", 0.5166, 0.6399, 0.8017], ["O", 0.1725, 0.5662, 0.7601], ["O", 0.325, 0.433, 0.7854], ["Si", 0.5098, 0.9659, 0.8967], ["Y", 0.4749, 0.3273, 0.93], ["O", 0.3554, 0.6684, 0.7059], ["O", 0.331, 0.6659, 0.6499], ["O", 0.1632, 0.3398, 0.65], ["O", 0.9919, 0.5545, 0.8087], ["Y", 0.8316, 0.9721, 0.675], ["O", 0.7428, 0.8088, 0.7079], ["O", 0.8817, 0.5731, 0.7523], ["Y", 0.1812, 0.5143, 0.8103], ["O", 0.9171, 0.7345, 0.8557], ["O", 0.5146, 0.9884, 0.7086], ["O", 0.6531, 0.9558, 0.8925], ["O", 0.0211, 0.1628, 0.7856], ["Y", 0.7614, 0.435, 0.7914], ["O", 0.2768, 0.1495, 0.7561], ["Y", 0.9532, 0.5351, 0.8567], ["O", 0.6418, 0.3248, 0.9602], ["O", 0.684, 0.106, 0.8295], ["Y", 0.7658, 0.0868, 0.7877], ["O", 0.221, 0.892, 0.8138], ["O", 0.8417, 0.2961, 0.7722], ["O", 0.3962, 0.2317, 0.8771], ["Y", 0.1634, 0.6805, 0.9321], ["O", 0.5594, 0.2992, 0.7684], ["Si", 0.9683, 0.7834, 0.8894], ["O", 0.3868, 0.7414, 0.7985], ["Y", 0.3666, 0.6665, 0.8718], ["O", 0.0397, 0.0178, 0.7064], ["Y", 0.6003, 0.2494, 0.8631], ["Y", 0.4323, 0.8086, 0.748], ["Y", 0.8362, 0.808, 0.8159], ["O", 0.1459, 0.8413, 0.9576], ["O", 0.9881, 0.4796, 0.9543], ["O", 0.3938, 0.8165, 0.9111], ["Y", 0.0732, 0.3132, 0.9312], ["O", 0.5099, 0.4926, 0.9611], ["O", 0.0216, 0.0142, 0.6509], ["Si", 0.0534, 0.1682, 0.8203], ["O", 0.8079, 0.1339, 0.6528], ["O", 0.7206, 0.4497, 0.8413], ["Y", 0.299, 0.476, 0.7405], ["O", 0.9202, 0.0268, 0.8333], ["O", 0.4337, 0.9573, 0.8647], ["O", 0.0515, 0.2975, 0.8368], ["O", 0.8435, 0.3207, 0.8805], ["O", 0.9824, 0.0085, 0.9596], ["Y", 0.9561, 0.429, 0.738], ["Y", 0.279, 0.3392, 0.8731], ["O", 0.6712, 0.3397, 0.6491], ["Y", 0.0594, 0.0374, 0.7534], ["O", 0.9948, 0.6577, 0.9004], ["O", 0.3125, 0.6909, 0.9642], ["O", 0.4663, 0.2272, 0.6919], ["O", 0.3788, 0.4018, 0.702], ["O", 0.8365, 0.1713, 0.9548], ["Y", 0.7747, 0.3232, 0.928], ["O", 0.6531, 0.8121, 0.6515], ["Si", 0.5058, 0.3875, 0.6856], ["O", 0.1996, 0.8726, 0.6502], ["Y", 0.7425, 0.6827, 0.7475], ["O", 0.1779, 0.6142, 0.852], ["O", 0.5622, 0.1221, 0.9092], ["Y", 0.4518, 0.1136, 0.7404], ["O", 0.1987, 0.1738, 0.8297], ["Y", 0.1037, 0.7418, 0.7764], ["O", 0.4946, 0.9956, 0.6479], ["O", 0.058, 0.6522, 0.6943], ["Y", 0.3515, 0.8418, 0.6775], ["Y", 0.6444, 0.1639, 0.6764], ["O", 0.1074, 0.345, 0.7112], ["O", 0.2767, 0.8799, 0.7456], ["Y", 0.7978, 0.954, 0.9297], ["Y", 0.257, 0.0233, 0.8515], ["O", 0.4931, 0.4568, 0.6536], ["O", 0.4721, 0.538, 0.8971], ["O", 0.2203, 0.3966, 0.9643], ["O", 0.6638, 0.4144, 0.9018], ["Y", 0.5439, 0.6597, 0.6867], ["O", 0.2337, 0.2535, 0.9173], ["O", 0.725, 0.8651, 0.7829], ["O", 0.9826, 0.4785, 0.6472], ["O", 0.8369, 0.7855, 0.905], ["Y", 0.6719, 0.5929, 0.8754], ["Y", 0.8359, 0.5046, 0.6759], ["O", 0.3565, 0.5122, 0.8404], ["O", 0.4494, 0.1589, 0.8246], ["O", 0.8671, 0.6963, 0.6514], ["O", 0.341, 0.1533, 0.9605], ["Y", 0.1483, 0.5081, 0.6752], ["Y", 0.1579, 0.0365, 0.9347], ["O", 0.6287, 0.8046, 0.9587], ["O", 0.1156, 0.9303, 0.8911], ["O", 0.6904, 0.5969, 0.7915]]}, "structure_after_r2scan": {"lattice_angstrom": [[9.567, 5.524, 0.0], [-9.567, 5.524, 0.0], [0.0, 0.0, 45.99]], "sites_fractional": [["Ga", 0.9989, 0.4982, 0.6086], ["Ga", 0.1723, 0.8368, 0.6106], ["Ga", 0.0034, 0.0011, 0.6105], ["Ga", 0.1674, 0.337, 0.6105], ["Ga", 0.3358, 0.6683, 0.6105], ["Ga", 0.3354, 0.1648, 0.6022], ["Ga", 0.5012, 0.4936, 0.613], ["Ga", 0.6636, 0.8285, 0.6113], ["Ga", 0.5036, 0.9997, 0.6096], ["Ga", 0.6722, 0.3356, 0.6101], ["Ga", 0.8392, 0.6714, 0.6114], ["Ga", 0.8336, 0.1643, 0.6125], ["N", 0.1686, 0.6684, 0.5963], ["N", 0.3371, 0.9997, 0.5947], ["N", 0.1693, 0.1694, 0.5963], ["N", 0.3388, 0.5007, 0.5973], ["N", 0.5019, 0.8326, 0.5958], ["N", 0.5027, 0.3328, 0.5961], ["N", 0.6662, 0.6616, 0.5979], ["N", 0.8335, 0.9968, 0.5972], ["N", 0.6705, 0.1679, 0.5963], ["N", 0.8345, 0.5041, 0.5956], ["N", 0.0055, 0.8367, 0.5963], ["N", 0.9987, 0.3289, 0.596], ["Ga", 0.1671, 0.667, 0.554], ["Ga", 0.3337, 0.9979, 0.5525], ["Ga", 0.1649, 0.1671, 0.5531], ["Ga", 0.3347, 0.5006, 0.5545], ["Ga", 0.5005, 0.8329, 0.5538], ["Ga", 0.5026, 0.3359, 0.5531], ["Ga", 0.6668, 0.666, 0.5548], ["Ga", 0.8326, 0.9997, 0.5546], ["Ga", 0.6679, 0.167, 0.5541], ["Ga", 0.8338, 0.5013, 0.5537], ["Ga", 0.0005, 0.8333, 0.554], ["Ga", 0.9989, 0.332, 0.5539], ["N", 0.0, 0.5, 0.5397], ["N", 0.1667, 0.8333, 0.5397], ["N", 0.0, 0.0, 0.5397], ["N", 0.1667, 0.3333, 0.5397], ["N", 0.3333, 0.6667, 0.5397], ["N", 0.3333, 0.1667, 0.5397], ["N", 0.5, 0.5, 0.5397], ["N", 0.6667, 0.8333, 0.5397], ["N", 0.5, 0.0, 0.5397], ["N", 0.6667, 0.3333, 0.5397], ["N", 0.8333, 0.6667, 0.5397], ["N", 0.8333, 0.1667, 0.5397], ["Ga", 0.0, 0.5, 0.4971], ["Ga", 0.1667, 0.8333, 0.4971], ["Ga", 0.0, 0.0, 0.4971], ["Ga", 0.1667, 0.3333, 0.4971], ["Ga", 0.3333, 0.6667, 0.4971], ["Ga", 0.3333, 0.1667, 0.4971], ["Ga", 0.5, 0.5, 0.4971], ["Ga", 0.6667, 0.8333, 0.4971], ["Ga", 0.5, 0.0, 0.4971], ["Ga", 0.6667, 0.3333, 0.4971], ["Ga", 0.8333, 0.6667, 0.4971], ["Ga", 0.8333, 0.1667, 0.4971], ["N", 0.1667, 0.6667, 0.4832], ["N", 0.3333, 1.0, 0.4832], ["N", 0.1667, 0.1667, 0.4832], ["N", 0.3333, 0.5, 0.4832], ["N", 0.5, 0.8333, 0.4832], ["N", 0.5, 0.3333, 0.4832], ["N", 0.6667, 0.6667, 0.4832], ["N", 0.8333, 1.0, 0.4832], ["N", 0.6667, 0.1667, 0.4832], ["N", 0.8333, 0.5, 0.4832], ["N", 0.0, 0.8333, 0.4832], ["N", 1.0, 0.3333, 0.4832], ["Ga", 0.1667, 0.6667, 0.4407], ["Ga", 0.3333, 1.0, 0.4407], ["Ga", 0.1667, 0.1667, 0.4407], ["Ga", 0.3333, 0.5, 0.4407], ["Ga", 0.5, 0.8333, 0.4407], ["Ga", 0.5, 0.3333, 0.4407], ["Ga", 0.6667, 0.6667, 0.4407], ["Ga", 0.8333, 1.0, 0.4407], ["Ga", 0.6667, 0.1667, 0.4407], ["Ga", 0.8333, 0.5, 0.4407], ["Ga", 0.0, 0.8333, 0.4407], ["Ga", 1.0, 0.3333, 0.4407], ["N", 0.0, 0.5, 0.4267], ["N", 0.1667, 0.8333, 0.4267], ["N", 0.0, 0.0, 0.4267], ["N", 0.1667, 0.3333, 0.4267], ["N", 0.3333, 0.6667, 0.4267], ["N", 0.3333, 0.1667, 0.4267], ["N", 0.5, 0.5, 0.4267], ["N", 0.6667, 0.8333, 0.4267], ["N", 0.5, 0.0, 0.4267], ["N", 0.6667, 0.3333, 0.4267], ["N", 0.8333, 0.6667, 0.4267], ["N", 0.8333, 0.1667, 0.4267], ["Ga", 0.0, 0.5, 0.3842], ["Ga", 0.1667, 0.8333, 0.3842], ["Ga", 0.0, 0.0, 0.3842], ["Ga", 0.1667, 0.3333, 0.3842], ["Ga", 0.3333, 0.6667, 0.3842], ["Ga", 0.3333, 0.1667, 0.3842], ["Ga", 0.5, 0.5, 0.3842], ["Ga", 0.6667, 0.8333, 0.3842], ["Ga", 0.5, 0.0, 0.3842], ["Ga", 0.6667, 0.3333, 0.3842], ["Ga", 0.8333, 0.6667, 0.3842], ["Ga", 0.8333, 0.1667, 0.3842], ["N", 0.1667, 0.6667, 0.3703], ["N", 0.3333, 1.0, 0.3703], ["N", 0.1667, 0.1667, 0.3703], ["N", 0.3333, 0.5, 0.3703], ["N", 0.5, 0.8333, 0.3703], ["N", 0.5, 0.3333, 0.3703], ["N", 0.6667, 0.6667, 0.3703], ["N", 0.8333, 1.0, 0.3703], ["N", 0.6667, 0.1667, 0.3703], ["N", 0.8333, 0.5, 0.3703], ["N", 0.0, 0.8333, 0.3703], ["N", 1.0, 0.3333, 0.3703], ["H", 0.3333, 1.0, 0.3481], ["H", 0.1667, 0.1667, 0.3481], ["H", 0.3333, 0.5, 0.3481], ["H", 0.5, 0.8333, 0.3481], ["H", 0.6667, 0.6667, 0.3481], ["H", 0.6667, 0.1667, 0.3481], ["H", 0.8333, 0.5, 0.3481], ["H", 0.0, 0.8333, 0.3481], ["H", 1.0, 0.3333, 0.3481], ["Ga", 0.9984, 0.4956, 0.9955], ["Ga", 0.1631, 0.8331, 0.9972], ["Ga", 0.9948, 0.0026, 0.9995], ["Ga", 0.1736, 0.3408, 0.001], ["Ga", 0.3248, 0.6662, 0.0025], ["Ga", 0.333, 0.1673, 0.9993], ["Ga", 0.4979, 0.497, 0.0001], ["Ga", 0.6599, 0.83, 0.998], ["Ga", 0.498, 0.9993, 0.0063], ["Ga", 0.6585, 0.332, 0.9986], ["Ga", 0.8322, 0.6665, 0.0064], ["Ga", 0.8341, 0.1676, 0.9953], ["N", 0.1546, 0.6645, 0.0137], ["N", 0.3294, 0.9973, 0.0138], ["N", 0.1652, 0.1666, 0.0136], ["N", 0.339, 0.5072, 0.0159], ["N", 0.498, 0.8331, 0.0149], ["N", 0.4964, 0.3315, 0.0148], ["N", 0.6654, 0.6672, 0.014], ["N", 0.8261, 0.9994, 0.0126], ["N", 0.6676, 0.1679, 0.0126], ["N", 0.8318, 0.4974, 0.0124], ["N", 0.9987, 0.8363, 0.0136], ["N", 0.9975, 0.3322, 0.0126], ["Ga", 0.1636, 0.6659, 0.0558], ["Ga", 0.3313, 0.9996, 0.0566], ["Ga", 0.1667, 0.1671, 0.0559], ["Ga", 0.3341, 0.5006, 0.0571], ["Ga", 0.5001, 0.8321, 0.0571], ["Ga", 0.4993, 0.3331, 0.0564], ["Ga", 0.6648, 0.6668, 0.0568], ["Ga", 0.8321, 0.0006, 0.0552], ["Ga", 0.6692, 0.1683, 0.056], ["Ga", 0.8341, 0.4981, 0.056], ["Ga", 0.0016, 0.8355, 0.0565], ["Ga", 0.9994, 0.3332, 0.0551], ["N", 0.0, 0.5, 0.0704], ["N", 0.1667, 0.8333, 0.0704], ["N", 0.0, 0.0, 0.0704], ["N", 0.1667, 0.3333, 0.0704], ["N", 0.3333, 0.6667, 0.0704], ["N", 0.3333, 0.1667, 0.0704], ["N", 0.5, 0.5, 0.0704], ["N", 0.6667, 0.8333, 0.0704], ["N", 0.5, 0.0, 0.0704], ["N", 0.6667, 0.3333, 0.0704], ["N", 0.8333, 0.6667, 0.0704], ["N", 0.8333, 0.1667, 0.0704], ["Ga", 0.0, 0.5, 0.1129], ["Ga", 0.1667, 0.8333, 0.1129], ["Ga", 0.0, 0.0, 0.1129], ["Ga", 0.1667, 0.3333, 0.1129], ["Ga", 0.3333, 0.6667, 0.1129], ["Ga", 0.3333, 0.1667, 0.1129], ["Ga", 0.5, 0.5, 0.1129], ["Ga", 0.6667, 0.8333, 0.1129], ["Ga", 0.5, 0.0, 0.1129], ["Ga", 0.6667, 0.3333, 0.1129], ["Ga", 0.8333, 0.6667, 0.1129], ["Ga", 0.8333, 0.1667, 0.1129], ["N", 0.1667, 0.6667, 0.1269], ["N", 0.3333, 1.0, 0.1269], ["N", 0.1667, 0.1667, 0.1269], ["N", 0.3333, 0.5, 0.1269], ["N", 0.5, 0.8333, 0.1269], ["N", 0.5, 0.3333, 0.1269], ["N", 0.6667, 0.6667, 0.1269], ["N", 0.8333, 1.0, 0.1269], ["N", 0.6667, 0.1667, 0.1269], ["N", 0.8333, 0.5, 0.1269], ["N", 0.0, 0.8333, 0.1269], ["N", 1.0, 0.3333, 0.1269], ["Ga", 0.1667, 0.6667, 0.1694], ["Ga", 0.3333, 1.0, 0.1694], ["Ga", 0.1667, 0.1667, 0.1694], ["Ga", 0.3333, 0.5, 0.1694], ["Ga", 0.5, 0.8333, 0.1694], ["Ga", 0.5, 0.3333, 0.1694], ["Ga", 0.6667, 0.6667, 0.1694], ["Ga", 0.8333, 1.0, 0.1694], ["Ga", 0.6667, 0.1667, 0.1694], ["Ga", 0.8333, 0.5, 0.1694], ["Ga", 0.0, 0.8333, 0.1694], ["Ga", 1.0, 0.3333, 0.1694], ["N", 0.0, 0.5, 0.1833], ["N", 0.1667, 0.8333, 0.1833], ["N", 0.0, 0.0, 0.1833], ["N", 0.1667, 0.3333, 0.1833], ["N", 0.3333, 0.6667, 0.1833], ["N", 0.3333, 0.1667, 0.1833], ["N", 0.5, 0.5, 0.1833], ["N", 0.6667, 0.8333, 0.1833], ["N", 0.5, 0.0, 0.1833], ["N", 0.6667, 0.3333, 0.1833], ["N", 0.8333, 0.6667, 0.1833], ["N", 0.8333, 0.1667, 0.1833], ["Ga", 0.0, 0.5, 0.2259], ["Ga", 0.1667, 0.8333, 0.2259], ["Ga", 0.0, 0.0, 0.2259], ["Ga", 0.1667, 0.3333, 0.2259], ["Ga", 0.3333, 0.6667, 0.2259], ["Ga", 0.3333, 0.1667, 0.2259], ["Ga", 0.5, 0.5, 0.2259], ["Ga", 0.6667, 0.8333, 0.2259], ["Ga", 0.5, 0.0, 0.2259], ["Ga", 0.6667, 0.3333, 0.2259], ["Ga", 0.8333, 0.6667, 0.2259], ["Ga", 0.8333, 0.1667, 0.2259], ["N", 0.1667, 0.6667, 0.2398], ["N", 0.3333, 1.0, 0.2398], ["N", 0.1667, 0.1667, 0.2398], ["N", 0.3333, 0.5, 0.2398], ["N", 0.5, 0.8333, 0.2398], ["N", 0.5, 0.3333, 0.2398], ["N", 0.6667, 0.6667, 0.2398], ["N", 0.8333, 1.0, 0.2398], ["N", 0.6667, 0.1667, 0.2398], ["N", 0.8333, 0.5, 0.2398], ["N", 0.0, 0.8333, 0.2398], ["N", 1.0, 0.3333, 0.2398], ["H", 0.3333, 1.0, 0.262], ["H", 0.1667, 0.1667, 0.262], ["H", 0.3333, 0.5, 0.262], ["H", 0.5, 0.8333, 0.262], ["H", 0.6667, 0.6667, 0.262], ["H", 0.6667, 0.1667, 0.262], ["H", 0.8333, 0.5, 0.262], ["H", 0.0, 0.8333, 0.262], ["H", 1.0, 0.3333, 0.262], ["O", 0.5222, 0.6433, 0.7474], ["Y", 0.4265, 0.6133, 0.9395], ["O", 0.2223, 0.5269, 0.9081], ["O", 0.5614, 0.0209, 0.7715], ["Y", 0.8419, 0.1308, 0.8655], ["Y", 0.3851, 0.2663, 0.7933], ["O", 0.6512, 0.5167, 0.6998], ["O", 0.6524, 0.7185, 0.8411], ["Y", 0.0403, 0.8426, 0.6776], ["Y", 0.4528, 0.9558, 0.814], ["O", 0.9594, 0.1249, 0.9027], ["O", 0.818, 0.3326, 0.7021], ["Y", 0.1772, 0.2267, 0.6846], ["O", 0.9692, 0.8335, 0.7712], ["Y", 0.5215, 0.6382, 0.8013], ["O", 0.1686, 0.5565, 0.7606], ["O", 0.3301, 0.4313, 0.7853], ["Si", 0.5168, 0.9627, 0.8959], ["Y", 0.4759, 0.333, 0.9295], ["O", 0.3615, 0.6704, 0.7063], ["O", 0.3307, 0.6709, 0.6503], ["O", 0.1675, 0.3457, 0.6501], ["O", 0.995, 0.5564, 0.8081], ["Y", 0.8316, 0.9731, 0.6752], ["O", 0.7449, 0.8088, 0.7078], ["O", 0.8834, 0.566, 0.7508], ["Y", 0.1856, 0.5138, 0.8099], ["O", 0.9253, 0.7394, 0.8553], ["O", 0.5289, 0.9917, 0.7087], ["O", 0.6603, 0.9531, 0.8918], ["O", 0.0301, 0.1659, 0.7852], ["Y", 0.7647, 0.4351, 0.7912], ["O", 0.2777, 0.1389, 0.7563], ["Y", 0.9579, 0.537, 0.856], ["O", 0.6427, 0.328, 0.9597], ["O", 0.6863, 0.1086, 0.8311], ["Y", 0.7716, 0.086, 0.7899], ["O", 0.2245, 0.8898, 0.8127], ["O", 0.8425, 0.292, 0.7734], ["O", 0.3986, 0.2286, 0.8766], ["Y", 0.1659, 0.6836, 0.9321], ["O", 0.5613, 0.2991, 0.7685], ["Si", 0.9725, 0.7835, 0.8894], ["O", 0.3929, 0.7405, 0.7969], ["Y", 0.367, 0.6687, 0.8716], ["O", 0.0422, 0.0214, 0.706], ["Y", 0.6038, 0.2491, 0.8625], ["Y", 0.4585, 0.8183, 0.7476], ["Y", 0.8421, 0.8065, 0.8147], ["O", 0.149, 0.8446, 0.9577], ["O", 0.9898, 0.4844, 0.9545], ["O", 0.4045, 0.8167, 0.9122], ["Y", 0.0773, 0.3193, 0.9297], ["O", 0.5099, 0.4978, 0.9608], ["O", 0.02, 0.016, 0.6505], ["Si", 0.0566, 0.1682, 0.8201], ["O", 0.8094, 0.1342, 0.6523], ["O", 0.725, 0.4508, 0.8411], ["Y", 0.3029, 0.4787, 0.7408], ["O", 0.9176, 0.0283, 0.8319], ["O", 0.4324, 0.9421, 0.8645], ["O", 0.0574, 0.2982, 0.8368], ["O", 0.8539, 0.3252, 0.881], ["O", 0.9831, 0.0054, 0.9598], ["Y", 0.9575, 0.4192, 0.7389], ["Y", 0.2866, 0.3396, 0.8718], ["O", 0.677, 0.3455, 0.6494], ["Y", 0.0604, 0.0352, 0.753], ["O", 0.9952, 0.6553, 0.9003], ["O", 0.3124, 0.6883, 0.9642], ["O", 0.4725, 0.2281, 0.6922], ["O", 0.3811, 0.4003, 0.7022], ["O", 0.8393, 0.1736, 0.9547], ["Y", 0.7789, 0.3297, 0.9275], ["O", 0.6561, 0.8117, 0.6513], ["Si", 0.5089, 0.3876, 0.6858], ["O", 0.2047, 0.8812, 0.6498], ["Y", 0.7469, 0.6776, 0.7464], ["O", 0.1811, 0.6169, 0.8512], ["O", 0.57, 0.1203, 0.9075], ["Y", 0.4589, 0.1121, 0.7407], ["O", 0.1989, 0.1688, 0.8299], ["Y", 0.1119, 0.7397, 0.7748], ["O", 0.495, 0.9961, 0.6487], ["O", 0.0702, 0.6655, 0.693], ["Y", 0.3506, 0.8439, 0.6793], ["Y", 0.6487, 0.1666, 0.6761], ["O", 0.1105, 0.3473, 0.7114], ["O", 0.292, 0.8768, 0.7446], ["Y", 0.8018, 0.956, 0.9297], ["Y", 0.2587, 0.0182, 0.8511], ["O", 0.4956, 0.4579, 0.6538], ["O", 0.4756, 0.5369, 0.8966], ["O", 0.2162, 0.3915, 0.9639], ["O", 0.6651, 0.4139, 0.9014], ["Y", 0.5463, 0.6598, 0.6867], ["O", 0.2379, 0.259, 0.9164], ["O", 0.7276, 0.8663, 0.7823], ["O", 0.9861, 0.4826, 0.6474], ["O", 0.842, 0.7872, 0.905], ["Y", 0.6768, 0.5942, 0.875], ["Y", 0.8421, 0.509, 0.6769], ["O", 0.3607, 0.5157, 0.8401], ["O", 0.4499, 0.1541, 0.8247], ["O", 0.8689, 0.6963, 0.6512], ["O", 0.341, 0.1572, 0.9601], ["Y", 0.1506, 0.5122, 0.6757], ["Y", 0.1585, 0.0415, 0.934], ["O", 0.6317, 0.8092, 0.9588], ["O", 0.1219, 0.9284, 0.8915], ["O", 0.6985, 0.5992, 0.7908]]}, "definitions": "The barrier for holes is the channel's valence edge less the insulator's, and that for electrons is the insulator's conduction edge less the channel's. By our own rule, the glass's valence edge passes over one filled level for every 20 anions, which in oxides usually puts it 0.2 to 0.7 eV under the highest, and with nitrogen can put it further. Its conduction edge passes over up to as many empty levels that are spread over fewer than ten atoms.", "run_times": ["r²SCAN and HSE06 on the channel's crystal (4 atoms): 11 s on 16 vCPUs (Intel Xeon).", "melt, quench and vibrations of the glass with PET-MAD, 6 runs (102 atoms): 940 to 2,115 s each on 4 vCPUs (AMD EPYC, Intel Xeon).", "r²SCAN relaxation of the glass in the DFT code, 6 runs (102 atoms): 167 to 469 s each on 16 vCPUs (AMD EPYC, Intel Xeon).", "levels of the glass in the DFT code, once with HSE06 and twice with dielectric-dependent PBE0, 6 runs (102 atoms): 212 to 444 s each on 16 vCPUs (AMD EPYC, Intel Xeon).", "melt and quench of the insulator on the channel with PET-MAD, 10 runs (279 atoms): 1,203 to 3,308 s each on 16 vCPUs (AMD EPYC).", "r²SCAN relaxation of the stack in the DFT code, 10 runs (369 atoms): 279 to 573 s each on 16 vCPUs (AMD EPYC, Intel Xeon)."]}